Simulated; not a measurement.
{"formula": "K6ReP4", "space_group": "P6_3mc", "property": "relaxed structure and formation energy", "method": {"name": "r²SCAN+rVV10", "program": "dft"}, "notes": ["A learned potential took the relaxation's first steps, and DFT finished it. No distortion of lower symmetry was looked for, except any that an order of spins or orbitals brings, so the crystal may be unstable against one.", "The values with spin–orbit coupling rest on a further run, with no atom moved and the spins started along c. All the others leave it out.", "The hull is built from a list of measured and predicted phases of these elements, in the same method. Most of those were relaxed by a learned potential and then loosely by DFT, which in a few left the potential's cell as it was.", "In our tests the cohesive energies of 22 transition metals missed by 0.4 eV per atom on average, and a compound carries its elements' errors in proportion.", "The states at the Fermi level are averaged over about 0.1 eV.", "A label such as K1 counts that element's sites, in the structure's order.", "The formation energy is relative to bcc K, hcp Re and black P (measured enthalpies usually start from red P or else from white P, which lies higher).", "Our list of phases has no other structure of this formula, so none was compared."], "caution": "Some of these results are doubtful; see the notes after them.", "structure": {"cell": {"a": 10.027, "c": 7.81}, "sites": [["K", "6c", 0.142, 0.858, 0], ["K", "6c", 0.4686, 0.5314, 0.3151], ["Re", "2b", "1/3", "2/3", 0.7075], ["P", "2b", "1/3", "2/3", -0.0013], ["P", "6c", 0.2097, 0.7903, 0.614]], "relaxed_in": "r²SCAN+rVV10", "before_relaxation": {"source": "a calculated one from the Alexandria database", "space_group": "P6_3mc", "cell": {"a": 10.155, "c": 7.91}, "sites": [["K", "6c", 0.1407, 0.8593, 0], ["K", "6c", 0.468, 0.532, 0.3188], ["Re", "2b", "1/3", "2/3", 0.7121], ["P", "2b", "1/3", "2/3", 0.0013], ["P", "6c", 0.2106, 0.7894, 0.618]]}}, "values": {"formation_energy_eV_per_atom": -0.486, "energy_above_hull_meV_per_atom": 0, "cohesive_energy_eV_per_atom": 3.01, "band_gap_eV": 0.0, "states_at_fermi_level_per_eV_per_atom": 0.42, "unenhanced_sommerfeld_coefficient_mJ_per_K2_per_mol_of_atoms": 1.0, "density_g_per_cm3": 2.66, "volume_Å3_per_atom": 30.91, "magnetic_order": "ferromagnetic", "kind_of_order_is_decided_in_this_method": false, "net_moment_μB_per_formula_unit": 0.92, "formation_energy_with_spin_orbit_eV_per_atom": -0.48, "band_gap_with_spin_orbit_eV": 0.0, "states_at_fermi_level_with_spin_orbit_per_eV_per_atom": 0.44, "dimensions_of_bonding": 3, "is_polar": true, "nearest_neighbours_Å": {"Re–P": 2.27, "K–P": 3.24}, "neighbours": {"K1": "4 P (1 at 3.24, 1 at 3.32 and 2 at 3.34 Å) [KP₄, with angles of 69, 101, 109 and 142°]", "K2": "6 P at 3.25 to 3.73 Å, 1 Re at 3.54 Å and 2 K at 3.68 Å", "Re": "4 P at 2.27 Å [ReP₄ tetrahedron]", "P1": "1 Re at 2.27 Å and 9 K (3 at 3.32, 3 at 3.41 and 3 at 3.73 Å)", "P2": "1 Re at 2.27 Å and 7 K at 3.24 to 3.40 Å"}, "lowest_mixture_of_other_formulas": [{"formula": "K2ReP2", "space_group": "Ibam", "share_of_atoms": 0.455, "formation_energy_eV_per_atom": -0.481, "structure_is_from": "our own calculations"}, {"formula": "K3P", "space_group": "P6_3/mmc", "share_of_atoms": 0.312, "formation_energy_eV_per_atom": -0.36, "structure_is_from": "the Materials Project"}, {"formula": "K5P4", "space_group": "C2/m", "share_of_atoms": 0.234, "formation_energy_eV_per_atom": -0.547, "structure_is_by_analogy": true}], "energy_above_that_mixture_meV_per_atom": -27}, "notes_on_the_results": {"notes": ["The relaxed crystal is itself among the listed phases, one from Alexandria.", "The magnetic order is undecided, since the lowest states are too close to rank with confidence. DFT often gives a metal weak moments that the real one lacks, so this one's may not be real.", "Its Fermi level lies about 0.5 eV above a gap of about 0.6 eV, with 2 electrons between them for every 22 atoms.", "Spin–orbit coupling takes its largest spin moment from 0.26 to 0.18 μB."], "on_the_method": {"known_error": "On compounds with a large volume per atom in our tests, it missed measured formation enthalpies by 0.06 eV per atom and volumes by 1.7% on average. Its competing phases and elements may have used any of our builds. Put on one zero, their energies agreed within 0.13 meV per atom in nine of ten, but about one magnetic run in fifty ended in another state."}}, "run_times": {"relaxation_and_ground_state": ["The learned potential PET-MAD, first guess at the structure, which DFT may not use (22 atoms): 13 s on 4 vCPUs (AMD EPYC).", "r²SCAN+rVV10 single point (22 atoms, 3×3×3 k-mesh, spin-polarised): 33 s on 4 vCPUs (Intel Xeon).", "r²SCAN+rVV10 single point, 10 runs: from 9 s (22 atoms, 80 k-points, light settings) to 4.4 min (44 atoms, 126 k-points, spin-polarised) on 16 vCPUs, summing to 12 min.", "r²SCAN+rVV10 relaxation (22 atoms, 80 k-points, spin-polarised, 5 steps): 54 s on 16 vCPUs (Intel Xeon).", "r²SCAN+rVV10 single point with band energies, 3 runs (22 atoms, 252 k-points, spin-polarised): from 2.0 min (bands at 12 k-points) to 2.7 min (bands at 27 k-points) on 16 vCPUs, summing to 6.7 min.", "r²SCAN+rVV10 single point with density of states (22 atoms, 36 k-points, 288-point k-mesh for the density of states, spin-polarised): 21 s on 16 vCPUs (AMD EPYC).", "r²SCAN+rVV10+SOC single point with density of states (22 atoms, 36 k-points, 288-point k-mesh for the density of states): 1.8 min on 16 vCPUs (Intel Xeon).", "Together these used 5.9 vCPU-hours."]}}